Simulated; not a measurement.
{"formula": "Ca4Pd3Pt", "space_group": "P4/mmm", "property": "optical response and colour of a metal", "method": {"name": "r²SCAN", "program": "dft", "known_error": "In our tests on 21 metals, its reflectance near 633 nm missed the measured one by 4 percentage points in the median, but by 19 to 28 in copper, TiN and AuAl₂, and in an earlier test by 38 in VN."}, "notes": ["The spectrum is that of independent particles, without local fields or spin–orbit coupling. The free electrons' damping isn't calculated, but taken as 0.1 eV. The transitions between bands are smeared by 0.1 eV, and their lifetimes, which would smooth peaks and dips, are left out.", "A reflectance is a flat surface's at normal incidence, and the colour is that of its mirror reflection in daylight. They and ε are means over polarisations. The film is free-standing and has that mean ε, and the sunlight is AM1.5G. The sphere is far smaller than the wavelength, and a value for a range is a mean over photon energy.", "The lowest plasmon is taken as the first energy at which ε₁ rises through zero with an ε₂ under 2, or under 5 if that zero is sharp. The strongest peak of energy loss can lie far higher. Over 8 eV ε₁ often grazes zero, so the plasmon can be many eV wide, and another zero could have counted. Its energy hasn't been tested against measurement."], "values": {"unscreened_plasma_energy_of_free_electrons_eV": 3.76, "least_unscreened_plasma_energy_over_polarisations_eV": 3.7, "polarisation_of_plasmon_and_onset": "none, as they are those of the mean ε", "lowest_plasmon_eV": 9.99, "interband_onset_eV": null, "reflectance_percent": {"450 nm": 50, "550 nm": 68, "633 nm": 73, "650 nm": 73}, "permittivity_at_633_nm": {"ε1": -12, "ε2": 9.8}, "interband_ε2": {"0.5 eV": 40, "0.75 eV": 52, "1 eV": 66, "1.25 eV": 36, "1.5 eV": 20, "2 eV": 9.1, "3 eV": 5.2, "5 eV": 3.5}, "plasmonic_quality_−ε1/ε2_at_633_nm": 1.2, "colour_CIELAB": {"L*": 86, "a*": -1, "b*": 15, "C*": 15}, "sunlight_absorbed_by_an_opaque_piece_percent": 31, "daylight_through_a_10_nm_film_percent": 44, "width_of_hyperbolic_range_eV": 0.0, "absorption_of_a_small_sphere_in_water_um2_per_um3": {"400 to 700 nm": 36, "700 to 1350 nm": 3.6}, "mean_interband_ε2_from_800_to_2500_nm": 45}, "structure": {"cell": {"a": 4.938, "c": 6.987}, "sites": [["Ca", "4i", 0, 0.5, 0.2532], ["Pd", "1a", 0, 0, 0], ["Pd", "1b", 0, 0, 0.5], ["Pd", "1c", 0.5, 0.5, 0], ["Pt", "1d", 0.5, 0.5, 0.5]], "relaxed_in": "r²SCAN", "starting_structure": "a calculated one from the Alexandria database"}, "ground_state": {"method": "r²SCAN", "program": "dft", "energy_above_hull_meV_per_atom": 14, "magnetic_order": "none"}, "notes_on_the_results": {"notes": ["The free electrons' plasma energy is 3.76 eV (3.7 across c and 3.9 along c). The mean ε₁ first rises through zero at 0.66 eV, but with an ε₂ of 56 that is too damped to count as a plasmon. The lowest zero that is sharp, or has little loss, is the plasmon at 9.99 eV.", "Up to 8 eV, the mean ε₂ of the transitions between bands has local peaks of 65 at 1.0 eV and 6.1 at 6.2 eV. It is already over 1 at 0.3 eV, the lowest energy that is looked at, so no onset is given. A clear window, in which it stays under 1 just above the plasmon, is looked for only where the plasmon lies under 5 eV.", "Between 0.5 and 5 eV, a small sphere of it in water absorbs with its most prominent peak at 3.29 eV, where its cross-section for each volume is 77 μm² per μm³ and ε is −2.1 + 4.1i. The sphere's plasmon needs ε₁ near −3.5 and a small ε₂.", "From 0.62 eV to 0.76 eV, ε₁ is negative for one polarisation and positive for another. But to count as hyperbolic it has to be larger in size than ε₂ in both, and no such range is 0.05 eV wide. Within that stretch it comes nearest at 0.70 eV, where ε is 3.3 + 55i across c and −3.4 + 56i along c."]}, "run_times": {"this_property": ["r²SCAN single point with independent-particle optics (8 atoms, 392 k-points, 196-point k-mesh for the optics, 146 bands, k·p interpolation between the k-points): 70 s on 4 vCPUs (AMD EPYC)."]}}